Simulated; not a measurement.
{"formula": "YVO3", "space_group": "C2/c", "property": "lattice thermal conductivity", "of": {"temperature_K": 600}, "method": {"name": "the phonons' Boltzmann equation with three-phonon, four-phonon and isotope scattering but none by spins, and wave-like tunnelling between branches, on forces from r²SCAN+U", "program": "The DFT code, phono3py 4.13 and FourPhonon 1.3, with our own scripts for the force constants", "known_error": "Our test against measurement left out runs that failed such a check."}, "notes": ["The crystal is taken as perfectly ordered, and any mixing of its elements on one kind of site, as in a solid solution, would usually lower the conductivity, and greatly if their masses differ widely.", "An element's sites are numbered in the order in which the structure lists them.", "Wavevectors q are in the reciprocal axes of the conventional cell.", "The remaining notes are on the crystal's structure and ground state.", "In our tests on oxides, the gap in r²SCAN with a U missed measured ones by 0.5 eV on average, and was about as often too wide as too narrow.", "r²SCAN+U can choose the wrong magnetic order, or give one to a crystal that really has none."], "caution": "Some of these results are doubtful; see the notes after them.", "structure": {"cell": {"a": 9.627, "b": 5.501, "c": 9.219, "beta": 110.49}, "sites": [["Y", "8f", 0.1418, 0.1905, 0.6338], ["V", "4c", 0.25, 0.25, 0], ["V", "4e", 0, 0.2814, 0.25], ["O", "8f", 0.0667, 0.2266, 0.0702], ["O", "8f", 0.1484, 0.4596, 0.8252], ["O", "8f", 0.1706, 0.0411, 0.3653]], "relaxed_in": "r²SCAN+U (U = 1 eV on V)", "starting_structure": "a calculated one from the Alexandria database"}, "values": {"conductivity_W_per_m_K": null}, "ground_state": {"method": "r²SCAN+U", "program": "dft", "energy_above_hull_meV_per_atom": 50, "magnetic_order": "antiferromagnetic"}, "notes_on_the_results": {"notes": ["The conductivity isn't settled, since the fitted force constants miss the cubic forces by 26.5%, where the limit is 25%. That is a failure of the fit, which in a magnet or a metal can come of the electrons changing their state as the atoms move.", "The solution itself came to 3.18 W/(m K), as a mean over directions. That and the figures below may be far off, and count as no values. The force constants were fitted to the forces in 36 randomly displaced supercells, with Born charges found by perturbation theory with PBEsol+U, on the crystal as relaxed in that, with a U of 2.4 eV on V.", "By direction, the solution came to 2.92 W/(m K) along a, 3.03 along b and 3.29 along c, and its principal values are 2.79, 3.03 and 3.71. The lowest lies 22° from a.", "The forces are those of the antiferromagnetic state that was calculated, at 0 K. Its spins or orbitals then have less symmetry than the crystal, so the fit averages the force constants over their domains, and misses the harmonic forces by 1.2%. Heat that the spins carry is left out, and so is their scattering of phonons. That scattering would lower the lattice's part, above all where the spins are disordered. In our test at 300 K, MnF₂, MnO and MnTe, and NiO and Fe₂O₃ with a U, came out at 0.7 to 1.4 times their measured conductivities, but Cr₂O₃ at 3.4 times.", "The heat capacity is 3.38 MJ/(m³ K). In displacements as large as classical thermal motion's, the cubic forces are 21% of the harmonic ones. The strongest bonds set that figure, which says little of a loosely held atom. Over all the modes, most of which carry little heat, the phonons' widths are on average 4.7% of their frequencies. Four-phonon collisions make 8% of the scattering of those that carry the heat.", "Half of the heat is carried by phonons below 66 cm⁻¹, and nine tenths below 280, in a spectrum that reaches 702. Half is carried by free paths of over 17 nm, in modes that hold 0.48% of the heat capacity. Half is carried by phonons that are faster than 3.2 km/s, and half by those that live longer than 4.3 ps. These medians follow whichever modes still carry the heat, so more scattering can raise them.", "By frequency, in steps of 50 cm⁻¹ from zero, the shares of the heat are 26, 44, 11, 3, 3, 3, 2 and 1%, with 5% above 400. By branch, counted from the lowest at each wavevector, the first 6 carry 20, 27, 23, 3, 4 and 2%, and the other 54 together 20%.", "These are the 8 modes with the largest shares of the heat on this mesh of 350 wavevectors, each with its number of equivalent wavevectors, its frequency, speed and lifetime, and their joint share: branch 3 at q = (0, 0, 1/5), ×2, 58 cm⁻¹, 7.3 km/s, 11 ps, 4.3%; branch 3 at q = (1/5, 0, 0), ×2, 54 cm⁻¹, 7.2 km/s, 9.4 ps, 3.5%; branch 3 at q = (0, 1/7, 0), ×2, 61 cm⁻¹, 6.4 km/s, 7.7 ps, 3.0%; branch 2 at q = (1/5, 1/7, 0), ×4, 44 cm⁻¹, 3.6 km/s, 14 ps, 2.7%; branch 3 at q = (0, 1/7, 1/5), ×4, 85 cm⁻¹, 6.4 km/s, 4.5 ps, 2.7%; branch 2 at q = (0, 1/7, 1/5), ×4, 43 cm⁻¹, 3.7 km/s, 13 ps, 2.6%; branch 3 at q = (1/5, 0, −1/5), ×2, 56 cm⁻¹, 6.2 km/s, 8.5 ps, 2.5%; branch 2 at q = (1/5, 0, 0), ×2, 28 cm⁻¹, 3.7 km/s, 24 ps, 2.4%. The modes nearest Γ also stand for the longer waves that the mesh misses, so their shares, and those of the lowest frequencies, depend on the mesh.", "It would be 7% higher without four-phonon scattering, the same with one isotope of each element, and the same by relaxation times, which treat every collision as resisting the flow. Tunnelling between modes gives 27% of it, or 0.86 W/(m K), which is left out of the shares of the heat above. Our own correction for the longest sound waves, which phono3py's mesh samples poorly, gives 13% of the conductivity. In grains of 100 nm, whose walls scatter every phonon, it is 2.69 W/(m K), or 85% as much. That includes 0.86 W/(m K) of tunnelling, which was calculated again with the walls' scattering added to the modes' widths. Of the heat in those grains, tunnelling aside, half is carried below 80 cm⁻¹ and nine tenths below 311, and the lowest three branches carry 64%. With tunnelling, the conductivity within such a grain is 2.47 W/(m K) along a, 2.59 along b and 2.77 along c. Tunnelling isn't calculated again for the mean values without four-phonon scattering and with one isotope of each element, but is held at 0.86 W/(m K).", "By the fitted force constants, the lowest optical mode at Γ is 106 cm⁻¹, moving the atoms mostly along b, with 70% of its kinetic energy on Y and 21% on O (11% on O3); and the lowest mode of the waves that double the cell, at q = (0, 0, 1/2), is 64 cm⁻¹, with 54% of its kinetic energy on Y, 24% on O and 23% on V (13% on V2). A mode can be low because its atoms are heavy, so these shares needn't show which atom is held most loosely.", "At 600 K its phonons are strongly damped. Heat then also shifts their frequencies, which is left out, and can change the value by a third or more.", "A separate calculation of its harmonic spectrum, by frozen waves, found no imaginary mode at its own wavevectors.", "The remaining notes are on the crystal's structure and ground state.", "The crystal lies 50 meV per atom above another structure of this formula, a measured one (COD 1531189) in space group Pnma.", "In its magnetic order, a distortion strains the crystal by up to 0.2%, which is averaged out in the structure that is given."]}, "run_times": {"this_property": ["Drawing of randomly displaced supercells: 4 s on 4 vCPUs (AMD EPYC).", "r²SCAN+U single point, 40 runs (spin-polarised): from 2.2 min (120 atoms, 6 k-points) to 13 min (200 atoms, 2×2×2 k-mesh) on 16 vCPUs (AMD EPYC), summing to 3.6 h.", "PBEsol+U single point, 3 runs (40 atoms, spin-polarised): from 15 s (24 k-points) to 51 s (96 k-points) on 16 vCPUs (AMD EPYC), summing to 87 s.", "PBEsol+U search for the lowest filling of the orbitals (40 atoms, 8 k-points, spin-polarised, light settings): 7.3 min on 4 vCPUs (AMD EPYC).", "PBEsol+U relaxation (40 atoms, 24 k-points, spin-polarised, 6 steps): 32 s on 16 vCPUs (AMD EPYC).", "PBEsol+U single point with band energies, 2 runs (40 atoms, 96 k-points, spin-polarised): 33 s (bands at 14 k-points) and 67 s (bands at 68 k-points) on 16 vCPUs (AMD EPYC).", "PBEsol+U DFPT permittivity and Born charges with their ground state (40 atoms, 54 k-points, further k-points of its own for the field's response, spin-polarised): 5.2 min on 16 vCPUs (AMD EPYC).", "phono3py and FourPhonon, phonon Boltzmann transport with three-phonon scattering and randomly sampled four-phonon processes, after a fit of force constants to given forces (20 atoms, 350 three-phonon q-points): 5.5 min on 16 vCPUs (AMD EPYC).", "Together these used 61 vCPU-hours."]}}